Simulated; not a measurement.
{"step": "SiI2OCH(CH3)2* → CH3CH(CH3)O* + SiI2*", "face": "C49-TiSi₂(021)", "about": "Part of a network of reactions for the thermal atomic layer deposition of TiSi2 on itself. The slab was cut from the crystal at rev-vdW-DF2's lattice (a = 3.537, b = 13.585, c = 3.572 Å), and is 8.6 Å thick, with its lowest 56% of atoms held and Si outermost. In rev-vdW-DF2 it had the lowest surface energy, by only 0.1%, of 34 endings of 9 low-index faces that aren't polar, each in its smallest cell, at chemical potentials midway between those of the film's equilibria with its two neighbouring solids. In rev-vdW-DF2's tests of this slab with Cl, CO and an adatom, a finer k-mesh than the energies' moved an energy of adsorption by up to 0.010 eV (0.7%), a wider cell (where the site was the same) by 0.01 eV (0.8%), and more held layers by 0.04 eV (3.3%), where the percentages are of those energies' mean size. By rev-vdW-DF2's static energies this ending would take up more Si even at the film's Si-poor limit, so a lone fragment here binds to a face that would probably be partly covered. The solid TiSi2 of a cycle's reactions is the usual form, against which this one's static energy is -0.015 eV an atom in rev-vdW-DF2. The film is taken to be this form of the crystal, though it may grow in another, or be amorphous.", "method": "Plane-wave PAW DFT in our DFT code. rev-vdW-DF2 made the structures and vibrations, from starts that learned potentials proposed, and r²SCAN+rVV10, optB88-vdW and RPBE are single points on those structures. optB88-vdW is close kin to rev-vdW-DF2, so their agreement shows little, and RPBE has no dispersion, so it binds large fragments too weakly. A star marks what is adsorbed. Each fragment is alone in its cell on a clean face, where a film that grows is crowded and rough. Energies are electronic, with no zero-point energy unless they say so. The slab is Ti30Si60, with its lowest 50 atoms held, in a cell of 1.36 nm² by 27.5 Å, with a dipole correction. Its k-mesh is 2×2 shifted for structures and 3×3 for energies, which are extrapolated from a Gaussian smearing of 0.2 eV. Each energy had a search for lower electronic states. rev-vdW-DF2's also tested for a magnet, and the other methods have spin only where it found one. Wavenumbers are with the slab held still, so by the reduced mass the stretch of a bond to one of its atoms is too low, by up to about half where that atom is much the lighter. Reactants and products are each at their lowest found, and apart, from runs that aren't among those timed here. Atoms count as bonded within 1.22 times the sum of their covalent radii plus 0.1 Å, and hollows of different stacking aren't told apart.", "search": "The learned potential PET-MAD began 18 scans and 40 guesses with the bonds half made, and refined the lowest, which it also tried at 24 other places. Another learned potential climbed from 32 copies of the lowest tops. DFT tried 1 of the lowest paths, and a lower one may exist. Moves between sites and conformers are taken to be faster than the step. One calculator jumped between all these structures, which is the likely cause of any warning on its trajectory's energy.", "known_errors": ["Against 15 barriers of small molecules on Ru, Rh, Ir and NiAl, derived from measurements (three are those of functionals that match molecular beams, one of them RPBE), the mean absolute error was 0.41 eV (46% of the mean size) in rev-vdW-DF2, 0.50 (55%) in r²SCAN+rVV10, 0.35 (39%) in optB88-vdW and 0.16 (18%) in RPBE. On average rev-vdW-DF2 put the 7 from the gas 0.56 eV (77%) too low, the 5 splittings on the surface 0.29 eV (31%) too low and the 3 recombinations 0.28 eV (22%) too high. In rev-vdW-DF2, 29 differences between them of over 0.2 eV (0.87 on average) were 58% off, and 86% had the right sign. So rev-vdW-DF2 missed our pass mark (0.2 eV and 25%, with differences under 50% off and 85% right in sign). RPBE met it. Trends between faces are barely tested. No measured case had a halogen, a precursor or a large ligand, or was on Mo or a silicide.", "A random 162 steps were searched again on PET-MAD alone, about three times as hard and from another seed. In rev-vdW-DF2 its top was over 0.1 eV lower (about 14% of a typical barrier) in 24, and that much higher in 11. Only 10 of the lower ones were converged saddles that lead to the products, and those were at most 0.5 eV lower.", "As a test of the program alone, VASP made r²SCAN+rVV10 single points on the same structures for 1099 steps of smaller fragments without spin. Its barriers differed from our DFT code's by a mean 0.004 eV (0.6% of their mean size), and by at most 0.03."], "outcome": "The top is a saddle that was converged on DFT's forces, with a negative curvature along its mode. DFT relaxations from its two sides gave the structures before and after it. Those could stop at 0.05 eV/Å, so either may be a shelf and no true minimum.", "top_above_the_reactants_eV": {"rev-vdW-DF2": 0.28, "r²SCAN+rVV10": 0.41, "optB88-vdW": 0.4, "RPBE": 0.57, "range": "0.29 eV, 70% of their mean size (0.13 eV without RPBE)"}, "reaction_energy_eV": {"rev-vdW-DF2": -0.62, "r²SCAN+rVV10": -0.53, "optB88-vdW": -0.46, "RPBE": -0.22, "range": "0.40 eV, 87% of their mean size (0.16 eV without RPBE)", "signs": "agree"}, "rates": {"about": "By transition-state theory, at kT/h over the highest in free energy of the top and the two sides, with no tunnelling, diffusion or count of equivalent paths. Where two fragments meet, a constant is per site, and is to be multiplied by both coverages. The adsorbate's atoms vibrate harmonically on a rigid slab, with imaginary modes and those under 50 cm⁻¹ raised to that, which understates the entropy of what is loosely bound.", "°C": [200, 300, 400], "forward": {"rev-vdW-DF2_zero_point_change_to_the_top_eV": -0.05, "rev-vdW-DF2_prefactor_over_the_top_at_300_°C_per_s": "2.2e+12", "log10_rate_constant_per_s": {"rev-vdW-DF2": [9.9, 10.3, 10.7], "r²SCAN+rVV10": [8.5, 9.2, 9.7], "optB88-vdW": [8.5, 9.2, 9.7], "RPBE": [6.7, 7.7, 8.5], "range": [3.2, 2.6, 2.2], "range_without_RPBE": [1.4, 1.1, 1.0]}}, "backward": {"rev-vdW-DF2_zero_point_change_to_the_top_eV": -0.02, "rev-vdW-DF2_prefactor_over_the_top_at_300_°C_per_s": "2.6e+12", "log10_rate_constant_per_s": {"rev-vdW-DF2": [3.1, 4.7, 5.9], "r²SCAN+rVV10": [2.6, 4.4, 5.6], "optB88-vdW": [3.5, 5.0, 6.2], "RPBE": [4.2, 5.7, 6.7], "range": [1.6, 1.3, 1.1], "range_without_RPBE": [0.9, 0.6, 0.6]}}}, "in_rev-vdW-DF2": {"apart": {"SiI2OCH(CH3)2*": "Si to 1 Si", "CH3CH(CH3)O*": "O to 1 Si and 1 Ti", "SiI2*": "I to 1 Si and 1 Ti; Si to 1 Si and 1 Ti"}, "along_the_path": {"before": {"eV_against_the_top_on_the_structures_mesh": -0.17, "parting_O11–Si12_Å": 1.8, "bonded": "O to 1 Si; Si to 3 Si and 1 Ti; I to 1 Si"}, "top": {"eV_against_the_top_on_the_structures_mesh": 0.0, "parting_O11–Si12_Å": 2.29, "bonded": "O to 1 Si; Si to 2 Si and 1 Ti; I to 1 Si"}, "after": {"eV_against_the_top_on_the_structures_mesh": -0.83, "parting_O11–Si12_Å": 3.89, "bonded": "O to 1 Si and 1 Ti; Si to 2 Si and 1 Ti; I to 1 Si"}}, "at_the_top": {"bonds_to_the_slab_Å": {"O11–Si(s)": [1.73], "Si12–Si(s)": [2.51, 2.75], "Si12–Ti(s)": [2.54], "I13–Si(s)": [2.94]}, "own_bonds_Å": {"C1–C5": 1.51, "C5–C7": 1.51, "C5–O11": 1.47, "Si12–I13": 2.65, "Si12–I14": 2.54}, "bader_charge_e": -0.92, "bader_charges_e": {"C1": 0.01, "C5": 0.44, "C7": 0.01, "O11": -1.34, "Si12": 0.65, "I13": -0.35, "I14": -0.39}, "work_function_eV": {"clean": 4.95, "with_it": 4.59}, "d_band_centre_of_the_bonded_atoms_when_clean_eV": 1.01, "largest_move_of_a_slab_atom_Å": 0.17, "wavenumbers_cm-1": "137i 27 36 40 61 64 68 87 98 110 124 149 239 245 274 336 354 395 446 495 811 899 903 912 1079 1129 1155 1307 1330 1347 1363 1410 1425 1436 1439 2883 2928 2937 2981 3000 3015 3024", "structure_Å": "C1 0.00 0.00 2.60; H2 0.89 -0.63 2.46; H3 0.09 0.54 3.56; H4 -0.02 0.76 1.80; C5 -1.27 -0.83 2.57; H6 -1.23 -1.58 3.38; C7 -2.53 -0.01 2.71; H8 -3.43 -0.64 2.63; H9 -2.58 0.78 1.94; H10 -2.55 0.49 3.70; O11 -1.30 -1.64 1.36; Si12 -1.12 -3.93 1.21; I13 -3.18 -4.07 2.87; I14 0.71 -4.10 2.97; Si(s) -1.66 -1.36 -0.31; Ti(s) -1.48 -3.80 -1.30; Si(s) 1.12 -3.55 -0.34; Si(s) -1.22 -6.19 0.13; Si(s) -3.86 -3.87 0.02"}}, "run_times": ["a search for a fragment's poses with the learned potential PET-MAD (104 atoms): 1,087 s on 16 vCPUs (AMD EPYC).", "a search for a step's saddles with the learned potential PET-MAD (104 atoms): 1,190 s on 16 vCPUs (Intel Xeon).", "rev-vdW-DF2 search for a saddle and its ends in our DFT code, with the learned potential PET-MAD choosing the steps (104 atoms): 840 s on 16 vCPUs (AMD EPYC).", "rev-vdW-DF2 relaxation of a slab in our DFT code (90 atoms): 52 s on 16 vCPUs (Intel Xeon).", "rev-vdW-DF2 single point on a slab in our DFT code, with a search for lower electronic states, 3 runs (90 to 104 atoms): 22 to 385 s each on 16 vCPUs (AMD EPYC).", "r²SCAN+rVV10 single point on a slab in our DFT code, with a search for lower electronic states, 2 runs (90 to 104 atoms): 124 to 337 s each on 16 vCPUs (AMD EPYC, Intel Xeon).", "optB88-vdW single point on a slab in our DFT code, with a search for lower electronic states, 2 runs (90 to 104 atoms): 68 to 171 s each on 16 vCPUs (AMD EPYC, Intel Xeon).", "RPBE single point on a slab in our DFT code, with a search for lower electronic states, 2 runs (90 to 104 atoms): 38 to 128 s each on 16 vCPUs (AMD EPYC, Intel Xeon).", "searches for saddles and their ends with a learned potential, and not DFT (104 atoms): 29 s on one shared H100.", "rev-vdW-DF2 force constants of an adsorbate by finite differences in our DFT code, 3 runs (104 atoms): 646 to 3,050 s each on 16 vCPUs (Intel Xeon)."]}